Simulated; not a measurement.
{"formula": "CsSnI3", "space_group": "Pnma", "property": "relaxed structure and ground state", "method": {"name": "PBE", "program": "dft", "in_general": "The crystal is relaxed with density functional theory in a plane-wave PAW code, using PBE, a GGA functional, with spin. DFT starts from a learned potential's guess (PET-MAD or PET-OMat) where that lies near the starting structure, and from the starting structure too where the guess goes far. A few collinear magnetic orders are tried wherever a moment survives, and the relaxation keeps the starting symmetry unless such an order lowers it. All this is at 0 K, for perfectly ordered crystals, without zero-point energy, spin–orbit coupling, a Hubbard U or long-range dispersion forces.", "caveats": ["Spin–orbit coupling, which is left out, may narrow this gap. In our tests on 207 iodides, pooled over methods from PBE and r²SCAN to hybrids and G₀W₀, it took 0.2 eV off the gap in the median, and up to 0.5.", "Two forms have this group. This is the yellow one, and the black perovskite is calculated apart."]}, "values": {"volume_Å3_per_atom": 47.31, "density_g_per_cm3": 4.44, "formation_energy_eV_per_atom": -0.968, "band_gap_eV": 2.08, "least_direct_gap_eV": 2.17, "magnetic_order": "none"}, "structure": {"cell": {"a": 10.873, "b": 4.818, "c": 18.059}, "sites": [["Cs", "4c", 0.0747, 0.25, 0.1719], ["Sn", "4c", 0.3394, 0.25, 0.9401], ["I", "4c", 0.211, 0.25, 0.7901], ["I", "4c", 0.333, 0.25, 0.5006], ["I", "4c", 0.477, 0.25, 0.1101]], "relaxed_in": "PBE", "starting_structure": "a measured one from the Crystallography Open Database", "before_relaxation": {"space_group": "Pnma", "cell": {"a": 10.349, "b": 4.763, "c": 17.684}, "sites": [["Cs", "4c", 0.0862, 0.25, 0.1696], ["Sn", "4c", 0.343, 0.25, 0.937], ["I", "4c", 0.204, 0.25, 0.7913], ["I", "4c", 0.3334, 0.25, 0.4993], ["I", "4c", 0.4694, 0.25, 0.1182]]}}, "measured": ["Measured at 300 K: a = 10.349 Å, b = 4.763 Å and c = 17.684 Å (Chung et al., Journal of the American Chemical Society, 2012; COD 4117956). The relaxed volume is 8.5% larger. In the measured cell, the relaxed fractional coordinates put every atom within 0.17 Å of its measured place."], "notes_on_the_results": {"notes": ["Relaxed CsSnI₃: space group Pnma, 20 atoms in the primitive cell, 47.31 Å³ per atom, 4.44 g/cm³", "Neighbours: Cs has 9 I at 3.97 to 4.51 Å. Sn has 6 I at 3.05 to 3.42 Å [SnI₆ octahedron, uneven bonds, angles 84 to 96°]. I1 has 1 Sn at 3.05 Å and 4 Cs (2 at 3.97 and 2 at 3.99 Å). I2 has 2 Sn at 3.24 Å (96° apart) and 3 Cs (2 at 4.05 and 1 at 4.07 Å). I3 has 3 Sn (2 at 3.26 and 1 at 3.42 Å) and 2 Cs at 4.08 and 4.51 Å.", "Formation energy: −0.968 eV per atom, from bcc Cs (space group Im-3m), grey Sn (space group Fd-3m) and solid I₂ (space group Cmce).", "Magnetism: no moments survive from a start with parallel spins.", "Band gap (PBE): 2.08 eV, indirect, from a point near k = (0, 0.2, 0) to the zone-boundary point k = (0.5, 0, 0.5). The least direct gap is 2.17 eV, at a point near k = (0.41, 0, 0). Spin–orbit coupling, which is left out, may narrow this gap. In our tests on 207 iodides, pooled over methods from PBE and r²SCAN to hybrids and G₀W₀, it took 0.2 eV off the gap in the median, and up to 0.5. Here k is in the reciprocal axes of the conventional cell."]}, "run_times": {"this_calculation": ["PBE single point (20 atoms, 12 k-points, spin-polarised): 69 s on 4 vCPUs (Intel Xeon).", "PBE relaxation (20 atoms, 12 k-points, 9 steps): 2.1 min on 4 vCPUs (Intel Xeon).", "PBE relaxation (20 atoms, 42 k-points, 2 steps): 12 s on 16 vCPUs (AMD EPYC).", "PBE single point with band energies, 3 runs (20 atoms, 12 k-points): from 14 s to 30 s (both of those: bands at 24 k-points) on 16 vCPUs, summing to 67 s.", "Together these used 34 vCPU-minutes."]}}